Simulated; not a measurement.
{"formula": "Sr2IrSn6", "space_group": "Amm2", "property": "relaxed structure and formation energy", "method": {"name": "r²SCAN", "program": "dft", "known_error": "On alloys and other crystals with few anions or none in our tests, it missed measured formation enthalpies by 0.05 eV per atom and volumes by 1.5% on average. Its competing phases and elements may have used any of our builds. Put on one zero, their energies agreed within 0.13 meV per atom in nine of ten, but about one magnetic run in fifty ended in another state."}, "notes": ["A learned potential took the relaxation's first steps, and DFT finished it. No distortion of lower symmetry was looked for, except any that an order of spins or orbitals brings, so the crystal may be unstable against one.", "The values with spin–orbit coupling rest on a further run, with no atom moved. All the others leave it out.", "The hull is built from a list of measured and predicted phases of these elements, in the same method. Most of those were relaxed by a learned potential and then loosely by DFT, which in a few left the potential's cell as it was.", "In our tests the cohesive energies of 22 transition metals missed by 0.4 eV per atom on average, and a compound carries its elements' errors in proportion.", "The states at the Fermi level are averaged over about 0.1 eV.", "A label such as Sr1 counts that element's sites, in the structure's order.", "The formation energy is relative to fcc Sr (ferromagnetic in r²SCAN, unlike the real metal; the moments lower that metal by about 8 meV per Sr atom), fcc Ir and grey Sn.", "Our list of phases has no other structure of this formula, so none was compared.", "r²SCAN puts grey tin, the reference for Sn, about 0.1 eV per atom too far below white tin, the metal (against the real difference in Mehl et al., arXiv:2010.07168). So a metal's formation energy can be about 0.1 eV too high for each Sn atom, as our fit to measured intermetallics also finds, with a wide scatter. That changes its energy above the hull only where elemental Sn is a competing phase."], "structure": {"cell": {"a": 4.601, "b": 4.455, "c": 25.355}, "sites": [["Sr", "2a", 0, 0, 0], ["Sr", "2a", 0, 0, 0.3305], ["Ir", "2b", 0.5, 0, 0.5534], ["Sn", "2a", 0, 0, 0.6082], ["Sn", "2a", 0, 0, 0.7216], ["Sn", "2b", 0.5, 0, 0.1102], ["Sn", "2b", 0.5, 0, 0.2242], ["Sn", "2b", 0.5, 0, 0.4511], ["Sn", "2b", 0.5, 0, 0.8815]], "relaxed_in": "r²SCAN", "before_relaxation": {"source": "a calculated one from the Alexandria database", "space_group": "Amm2", "cell": {"a": 4.649, "b": 4.489, "c": 25.17}, "sites": [["Sr", "2a", 0, 0, 0], ["Sr", "2a", 0, 0, 0.3344], ["Ir", "2b", 0.5, 0, 0.5547], ["Sn", "2a", 0, 0, 0.6095], ["Sn", "2a", 0, 0, 0.7248], ["Sn", "2b", 0.5, 0, 0.1125], ["Sn", "2b", 0.5, 0, 0.2287], ["Sn", "2b", 0.5, 0, 0.4505], ["Sn", "2b", 0.5, 0, 0.8789]]}}, "values": {"formation_energy_eV_per_atom": -0.407, "energy_above_hull_meV_per_atom": 97, "cohesive_energy_eV_per_atom": 3.77, "band_gap_eV": 0.0, "states_at_fermi_level_per_eV_per_atom": 0.5, "unenhanced_sommerfeld_coefficient_mJ_per_K2_per_mol_of_atoms": 1.17, "density_g_per_cm3": 6.9, "volume_Å3_per_atom": 28.88, "magnetic_order": "none", "formation_energy_with_spin_orbit_eV_per_atom": -0.405, "band_gap_with_spin_orbit_eV": 0.0, "states_at_fermi_level_with_spin_orbit_per_eV_per_atom": 0.48, "dimensions_of_bonding": 3, "is_polar": true, "nearest_neighbours_Å": {"Ir–Sn": 2.6, "Sn–Sn": 2.84, "Sr–Sn": 3.43}, "neighbours": {"Sr1": "10 Sn at 3.43 to 3.78 Å and 4 Ir at 3.48 Å", "Sr2": "10 Sn at 3.45 to 3.83 Å", "Ir": "5 Sn (1 at 2.60, 2 at 2.65 and 2 at 2.69 Å) and 4 Sr at 3.48 Å", "Sn1 and Sn3": "2 Ir at 2.65 to 2.69 Å, 5 Sn at 2.88 to 3.20 Å and 2 Sr at 3.53 to 3.62 Å", "Sn2 and Sn4": "5 Sn at 2.88 to 3.20 Å and 2 Sr at 3.54 to 3.55 Å", "Sn5": "1 Ir at 2.60 Å, 2 Sn at 2.84 Å and 6 Sr (4 at 3.43 and 2 at 3.83 Å)", "Sn6": "2 Sn at 2.84 Å (103° apart) and 6 Sr (4 at 3.45 and 2 at 3.78 Å)"}, "lowest_mixture_of_other_formulas": [{"formula": "Sr3Ir4Sn13", "space_group": "Pm-3n", "share_of_atoms": 0.556, "formation_energy_eV_per_atom": -0.455, "structure_is_from": "the Materials Project"}, {"formula": "SrSn2", "space_group": "P6_3mc", "share_of_atoms": 0.417, "formation_energy_eV_per_atom": -0.604, "structure_is_by_analogy": true}, {"formula": "Sn", "share_of_atoms": 0.028}], "energy_above_that_mixture_meV_per_atom": 97}, "notes_on_the_results": {"notes": ["No lower state came from starting with parallel or opposed spins."]}, "run_times": {"relaxation_and_ground_state": ["The learned potential PET-MAD, first guess at the structure, which DFT may not use (9 atoms): 14 s on 4 vCPUs (AMD EPYC).", "r²SCAN single point, 6 runs (9 atoms): from 27 s (160 k-points, light settings) to 63 s (432 k-points) on 4 vCPUs (Intel Xeon), summing to 4.2 min.", "r²SCAN single point, 4 runs (18 atoms, spin-polarised, light settings): from 11 s to 33 s (both of those: 80 k-points) on 16 vCPUs, summing to 89 s.", "r²SCAN relaxation (9 atoms, 160 k-points, 6 steps): 14 s on 16 vCPUs (AMD EPYC).", "r²SCAN single point with band energies (9 atoms, 243 k-points, bands at 152 k-points): 21 s on 16 vCPUs (Intel Xeon).", "r²SCAN single point with density of states (9 atoms, 100 k-points, 800-point k-mesh for the density of states): 19 s on 16 vCPUs (Intel Xeon).", "r²SCAN+SOC single point with density of states (9 atoms, 100 k-points, 800-point k-mesh for the density of states): 43 s on 16 vCPUs (AMD EPYC).", "Together these used 67 vCPU-minutes."]}}